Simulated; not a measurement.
{"formula": "Tl4CdI6", "space_group": "P4/mnc", "property": "the band gap in LAK, TASK, mTASK or HLE17, semilocal stand-ins for a hybrid", "method": {"name": "a meta-GGA made for gaps, starting from the crystal as relaxed in r²SCAN+rVV10", "program": "VASP 6.6.1", "settings": {"functional": "mTASK"}, "run_in": "mTASK", "in_general": "Each meta-GGA is self-consistent on the ground state's structure and magnetic order, without spin–orbit coupling. Against measured gaps, our mean signed errors for s–p semiconductors and for insulators over 4.5 eV were: TASK +0.1 and −0.5 eV, mTASK +0.4 and +0.5, LAK −0.2 and −2.4, HLE17 −0.3 and −1.7, and r²SCAN −0.6 and −2.5. All were low for oxides with empty d shells, and TASK averaged −0.7 in oxides and fluorides. VASP gives the levels, and our own scripts find the band edges. Any check in GPAW calls Libxc through a wrapper of our own for LAK and HLE17, and makes some of its PAW files afresh.", "caveats": ["With Tl, Pb or Bi, mTASK's gaps lay 1.0 eV over the measured ones on average in our six tests, partly for want of spin–orbit coupling."]}, "notes": ["With Tl, Pb or Bi, mTASK's gaps lay 1.0 eV over the measured ones on average in our six tests, partly for want of spin–orbit coupling."], "values": {"band_gap_in_mTASK_in_eV": 3.56, "excess_of_the_least_direct_gap_over_the_band_gap_in_mTASK_in_eV": 0}, "structure": {"cell": {"a": 9.102, "c": 9.706}, "sites": [["Tl", "8g", 0.1457, 0.6457, 0.25], ["Cd", "2a", 0, 0, 0], ["I", "4e", 0, 0, 0.2933], ["I", "8h", 0.1417, 0.3122, 0]], "relaxed_in": "r²SCAN+rVV10", "starting_structure": "a measured one from the Crystallography Open Database"}, "notes_on_the_results": {"notes": ["Band gap in mTASK, by VASP, on the structure that r²SCAN+rVV10 gave: 3.56 eV, direct, at Γ.", "Band gap in r²SCAN+rVV10 itself, by our DFT code in the ground state: 2.32 eV, direct, at Γ."]}, "run_times": {"this_calculation": ["VASP, mTASK ground state and band-edge search (22 atoms, 3×3×3 k-mesh): 23 min on 16 vCPUs (Intel Xeon)."]}}